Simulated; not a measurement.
{"formula": "Zn2GeSiAs4", "space_group": "I-42m", "property": "second-order optical susceptibility", "method": {"name": "r²SCAN perturbation theory to third order, for the electrons at low frequency with the ions held", "program": "The DFT code, with our own scripts for the figures over directions", "known_error": "The error of these figures isn't known, since our tests against measurement counted no such run."}, "notes": ["The response has local fields but no excitons, and keeps r²SCAN's own gap, which is about 0.1 eV on its k-mesh, though a mesh can miss the band edges.", "A direction in square brackets is a lattice vector's."], "caution": "Some of these results are doubtful; see the notes after them.", "values": {"powder_d_pm_per_V": null, "largest_d_with_pump_and_harmonic_polarised_alike_pm_per_V": null}, "structure": {"cell": {"a": 5.563, "c": 11.353}, "sites": [["Zn", "4d", 0, 0.5, 0.25], ["Ge", "2a", 0, 0, 0], ["Si", "2b", 0, 0, 0.5], ["As", "8i", 0.2434, 0.2434, 0.3743]], "relaxed_in": "r²SCAN", "starting_structure": "a calculated one from the Alexandria database"}, "ground_state": {"method": "r²SCAN", "program": "dft", "energy_above_hull_meV_per_atom": 35, "magnetic_order": "none"}, "notes_on_the_results": {"notes": ["This run failed a check, so its figures are only in these notes, as calculated, and aren't given as values. In r²SCAN the gap is only 0.06 eV, under our limit of 0.3 eV, below which a response of third order may be far off. In r²SCAN the least direct gap is only 0.16 eV, under our limit of 0.7 eV, below which a response of third order depends strongly on the gap, and may not be converged.", "d = χ⁽²⁾/2 in pm/V, with x, y and z along a, b and c: d₁₄ = −109, and symmetry gives the rest.", "Kurtz and Perry's root mean square over orientations, as for a powder, is 92.5 pm/V. With the pump and its harmonic polarised alike, d reaches 126 pm/V, along [221].", "The electrons' refractive index at low frequency is 3.850 for light polarised across c and 3.721 along it. Miller's ratio, the powder's d over the cube of the mean susceptibility of 13.5, is 0.038 pm/V. The run bounds its own numerical error at 0.97 pm/V in an entry of d.", "The remaining notes are on the crystal's structure and ground state.", "In r²SCAN, a gap as narrow as this crystal's is often half the real one, or less."]}, "run_times": {"this_property": ["r²SCAN DFPT Raman tensors and χ⁽²⁾ with their ground state (8 atoms, 4×4×4 k-mesh, 8×8×8 k-mesh for the density and further k-points of its own for the field's response): 17 min on 16 vCPUs (Intel Xeon)."]}}